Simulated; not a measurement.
{"material": "amorphous SiO₂/largely crystalline HfO₂ with an oxide layer of 50% Ga and 50% Ta", "family": "dipole layers between amorphous silica and largely crystalline hafnia", "design": {"dopant": "Ta", "codopant": "Ga", "share": 50}, "added_cations_1e14_per_cm2": {"Ga": 3.63, "Ta": 3.63}, "method": "Learned potentials made this structure. NEP89 quenched the two films, and PET-MAD relaxed them, and then, with every mass set to 25 u, melted the middle of the stack at 5000 K, held it at 3200 K for 4.5 ps, cooled it to 1400 K in 9 ps and then to 100 K, and relaxed it. r²SCAN at 500 eV (PAW, Γ point, dipole correction) then relaxed it for up to 12 steps, towards 0.12 eV/Å. Atoms tagged 0 stayed where the potentials put them, and those tagged 2 moved as one body. The undoped stacks' and crystalline oxides' values were calculated beforehand in the DFT code, with the same PAW files. A threshold shift is the vacuum step of a blank, which is the same stack with a layer of HfO₂, less this stack's.", "check_against_measurements": "This method missed its check: for six elements, differences between mean shifts were 0.32 V off, where 0.25 was allowed and predicting no change gives 0.44. That supports a large change's direction, and not its size. The other quantities are unchecked. No measured shift was compared for Ga.", "limits": "There is no silicon channel, gate metal or fixed charge, and the layer was put at the interface by hand. The potentials have no explicit long-range electrostatics. PET-MAD's energies favour large dipoles more than r²SCAN's do, so it probably exaggerates differences between layers. The slab's free faces can set its gap. The melt's height is fixed by an assumed volume for each oxide, which the added thickness mostly repeats.", "note": "This is one small glass. Its step scatters from glass to glass by 0.6 to 1.2 V, depending on the layer, so only the mean of many is a prediction. A state's shares are as the DFT code divides it among the atoms, and another division would give other shares.", "zero_of_the_shifts": "The blank only adds HfO₂ to HfO₂, which should shift nothing, yet its vacuum step lies 0.26 ± 0.05 V from that of the stack with no layer, for an unknown cause. So the zero of these shifts is unsure by about that much, and those from the blank were mostly more negative than the measured ones.", "threshold_shift_of_all_cells_V": {"mean": 0.022, "standard_error": 0.058, "cells": 127, "mean_from_the_stack_with_no_layer": 0.29}, "r2SCAN": {"vacuum_step_hafnia_less_silica_eV": -0.922, "slab_gap_eV": 3.495, "highest_filled_state_shares": {"O": 0.95, "Si": 0.0, "Hf": 0.05, "Ta": 0.0, "Ga": 0.0}, "lowest_empty_state_shares": {"O": 0.38, "Si": 0.02, "Hf": 0.05, "Ta": 0.46, "Ga": 0.09}, "threshold_shift_V": -0.627, "largest_force_left_eV_per_angstrom": 0.106, "dopants": {"Ga": {"effective_coordination_number": 3.87, "oxygen_bond_angstrom": 1.874, "share_of_its_oxygens_on_Si": 0.31, "share_of_its_oxygens_on_Hf": 0.38}, "Ta": {"effective_coordination_number": 4.87, "oxygen_bond_angstrom": 1.937, "share_of_its_oxygens_on_Si": 0.39, "share_of_its_oxygens_on_Hf": 0.33}}, "Si_O_Si_bridges": 43, "oxygens_on_one_Si": 10, "O_O_bonds": 0}, "structure_from_the_learned_potentials": {"cell_angstrom": [10.5, 10.5, 29.0], "elements": "O O Si O O O O O O O Si O O O Si Si O O Si Si O O Si Si O O Si O Si Si O Si Si Si Si Si O Si Si O Si O Si O O O O O Si O O O O O O Si O O O O O O O Si O O Si O O O O O Hf O O Hf O O O O O Hf Hf Hf O Hf O O O O Hf O O O Hf O O Hf Hf O O O O O O O Hf O O O Hf Hf Hf O O O O O O O O Hf O O O Hf Hf Hf O Hf O Hf O O Hf O O O O Hf Hf Hf O O Ta O O Ta O Ga O O O Ga Ta O O O O Ga Ga O O Ta O O O O", "tags": "010111010010110100001001011111000111000000000101000011110111110111111000211212212211112222212211112211211212211121122121221121121222211211221221111111111111111111111111", "positions_angstrom": [[8.918, 8.432, 8.298], [3.003, 0.22, 12.077], [9.775, 1.052, 7.064], [7.391, 6.819, 13.085], [0.223, 5.663, 9.747], [5.197, 0.261, 10.668], [4.837, 8.443, 7.896], [8.823, 5.169, 11.491], [6.283, 1.078, 8.512], [0.777, 1.049, 6.477], [5.977, 6.418, 13.75], [5.702, 6.305, 5.468], [7.325, 9.404, 9.948], [5.026, 6.676, 9.925], [7.134, 6.383, 6.34], [1.422, 10.409, 12.134], [3.78, 4.45, 5.213], [2.109, 9.531, 5.352], [1.842, 8.138, 6.194], [5.511, 2.351, 7.866], [5.438, 7.598, 14.778], [2.535, 3.349, 7.167], [4.111, 5.93, 5.864], [9.111, 5.296, 9.886], [6.579, 3.515, 7.644], [5.179, 0.011, 16.282], [0.367, 1.365, 9.932], [2.647, 6.605, 10.944], [1.431, 8.613, 14.288], [8.385, 8.151, 9.81], [4.159, 5.885, 7.487], [8.142, 3.76, 7.366], [2.794, 3.078, 8.736], [10.065, 2.014, 12.729], [1.646, 5.386, 10.512], [8.819, 6.598, 12.335], [8.94, 2.442, 6.765], [2.239, 0.499, 6.05], [9.228, 8.556, 6.708], [8.087, 7.658, 5.938], [5.133, 6.892, 8.331], [8.111, 5.044, 6.34], [3.501, 2.99, 5.902], [4.367, 2.756, 8.935], [4.866, 2.257, 6.392], [0.705, 10.475, 10.694], [2.849, 6.98, 5.545], [5.397, 0.231, 13.442], [3.508, 9.333, 8.226], [3.264, 0.193, 7.332], [6.653, 6.576, 7.882], [2.259, 8.384, 7.763], [9.04, 7.943, 11.357], [1.263, 4.76, 11.955], [0.849, 1.073, 13.109], [4.01, 9.867, 11.153], [0.204, 7.961, 6.25], [2.526, 4.427, 9.582], [7.359, 1.312, 11.168], [4.879, 6.101, 12.566], [4.365, 8.441, 11.805], [1.222, 8.927, 12.716], [8.663, 4.085, 8.876], [6.648, 0.414, 10.018], [3.224, 9.547, 9.771], [8.165, 6.557, 9.588], [4.204, 6.91, 11.309], [1.742, 2.01, 9.363], [10.144, 2.272, 11.106], [9.102, 10.183, 6.455], [2.8, 1.732, 5.12], [9.939, 0.973, 8.684], [10.333, 7.993, 23.454], [5.471, 7.76, 19.968], [4.91, 2.74, 19.373], [6.832, 2.745, 23.456], [10.421, 2.42, 18.108], [1.586, 4.038, 23.828], [3.333, 1.27, 22.067], [0.085, 7.368, 18.751], [10.331, 9.244, 21.87], [3.333, 2.743, 23.454], [5.215, 1.038, 18.18], [8.657, 6.398, 18.67], [0.866, 4.229, 15.734], [6.454, 8.913, 16.272], [8.583, 1.599, 23.88], [3.333, 6.52, 22.068], [6.834, 6.52, 22.068], [8.581, 9.288, 23.828], [8.583, 5.407, 22.355], [8.608, 10.437, 20.133], [10.334, 6.522, 22.064], [1.582, 1.597, 23.878], [1.49, 1.073, 18.731], [4.87, 3.281, 16.421], [1.42, 5.162, 20.114], [10.31, 3.723, 19.785], [3.333, 7.994, 23.455], [5.082, 1.597, 23.88], [1.409, 10.27, 20.215], [10.12, 4.968, 18.126], [10.332, 1.271, 22.068], [1.643, 2.61, 20.02], [6.869, 5.144, 18.294], [5.083, 6.847, 23.88], [6.75, 3.683, 19.673], [6.832, 9.243, 21.872], [10.332, 3.994, 21.874], [8.508, 7.875, 20.02], [6.849, 9.126, 19.768], [10.237, 9.093, 19.789], [6.834, 7.992, 23.455], [3.388, 5.855, 18.743], [2.655, 4.29, 14.079], [5.078, 4.038, 23.829], [8.579, 4.04, 23.83], [2.045, 7.5, 16.998], [6.833, 1.27, 22.068], [5.445, 0.124, 19.971], [8.585, 6.847, 23.88], [5.083, 0.157, 22.355], [0.274, 9.348, 15.105], [10.316, 10.34, 18.203], [3.332, 3.994, 21.87], [3.303, 3.991, 19.713], [8.64, 1.142, 18.272], [1.581, 0.158, 22.353], [5.163, 5.048, 20.241], [5.082, 5.408, 22.356], [5.082, 9.288, 23.828], [8.581, 0.159, 22.355], [6.832, 3.992, 21.872], [10.19, 3.391, 13.58], [5.293, 6.494, 18.591], [1.581, 9.288, 23.826], [8.528, 2.583, 19.786], [8.607, 5.114, 20.232], [3.333, 9.242, 21.871], [10.333, 2.744, 23.456], [1.456, 5.966, 18.123], [1.582, 5.408, 22.356], [1.581, 6.847, 23.88], [6.927, 2.35, 17.764], [6.67, 3.585, 15.727], [4.666, 7.914, 17.189], [9.988, 6.328, 13.445], [3.457, 7.362, 15.798], [3.678, 5.556, 15.967], [4.134, 0.354, 14.756], [8.865, 1.025, 13.343], [7.906, 9.473, 15.189], [6.206, 5.116, 14.719], [9.968, 3.197, 16.379], [0.869, 4.957, 13.775], [7.067, 10.215, 17.954], [3.246, 0.892, 18.003], [6.802, 2.442, 14.345], [8.418, 4.11, 16.156], [9.367, 0.008, 14.961], [6.906, 1.136, 12.969], [3.047, 1.801, 15.23], [2.962, 9.176, 14.806], [3.028, 3.577, 15.845], [1.81, 6.989, 14.427], [2.417, 3.787, 17.72], [7.189, 7.602, 17.753], [9.258, 1.413, 16.18]]}, "structure_after_r2SCAN": {"cell_angstrom": [10.5, 10.5, 29.0], "elements": "O O Si O O O O O O O Si O O O Si Si O O Si Si O O Si Si O O Si O Si Si O Si Si Si Si Si O Si Si O Si O Si O O O O O Si O O O O O O Si O O O O O O O Si O O Si O O O O O Hf O O Hf O O O O O Hf Hf Hf O Hf O O O O Hf O O O Hf O O Hf Hf O O O O O O O Hf O O O Hf Hf Hf O O O O O O O O Hf O O O Hf Hf Hf O Hf O Hf O O Hf O O O O Hf Hf Hf O O Ta O O Ta O Ga O O O Ga Ta O O O O Ga Ga O O Ta O O O O", "tags": "010111010010110100001001011111000111000000000101000011110111110111111000211212212211112222212211112211211212211121122121221121121222211211221221111111111111111111111111", "positions_angstrom": [[8.918, 8.432, 8.298], [3.008, 0.146, 12.082], [9.775, 1.052, 7.064], [7.338, 6.75, 12.917], [0.201, 5.715, 9.65], [5.187, 0.199, 10.583], [4.837, 8.443, 7.896], [8.86, 5.131, 11.448], [6.283, 1.078, 8.512], [0.777, 1.049, 6.477], [5.963, 6.278, 13.606], [5.702, 6.305, 5.468], [7.325, 9.381, 9.943], [5.001, 6.638, 9.906], [7.134, 6.383, 6.34], [1.426, 10.312, 12.047], [3.78, 4.45, 5.213], [2.109, 9.531, 5.352], [1.842, 8.138, 6.194], [5.511, 2.351, 7.866], [5.415, 7.484, 14.583], [2.535, 3.349, 7.167], [4.111, 5.93, 5.864], [9.108, 5.307, 9.851], [6.579, 3.515, 7.644], [5.17, -0.16, 15.983], [0.391, 1.355, 9.909], [2.597, 6.579, 10.928], [1.411, 8.424, 14.073], [8.389, 8.143, 9.807], [4.159, 5.885, 7.487], [8.142, 3.76, 7.366], [2.794, 3.078, 8.736], [10.084, 1.924, 12.699], [1.592, 5.388, 10.446], [8.814, 6.563, 12.281], [8.94, 2.442, 6.765], [2.239, 0.499, 6.05], [9.228, 8.556, 6.708], [8.087, 7.658, 5.938], [5.133, 6.892, 8.331], [8.111, 5.044, 6.34], [3.501, 2.99, 5.902], [4.367, 2.756, 8.935], [4.866, 2.257, 6.392], [0.732, 10.442, 10.612], [2.849, 6.98, 5.545], [5.396, 0.118, 13.216], [3.508, 9.333, 8.226], [3.264, 0.193, 7.332], [6.653, 6.576, 7.882], [2.259, 8.384, 7.763], [9.079, 7.925, 11.33], [1.126, 4.713, 11.839], [0.819, 0.912, 13.075], [4.042, 9.802, 11.156], [0.204, 7.961, 6.25], [2.498, 4.434, 9.545], [7.343, 1.332, 11.077], [4.822, 5.958, 12.474], [4.364, 8.362, 11.8], [1.231, 8.792, 12.514], [8.663, 4.085, 8.876], [6.646, 0.388, 9.976], [3.221, 9.485, 9.782], [8.126, 6.554, 9.604], [4.162, 6.846, 11.274], [1.764, 1.994, 9.35], [10.195, 2.25, 11.098], [9.102, 10.183, 6.455], [2.8, 1.732, 5.12], [9.939, 0.973, 8.684], [10.33, 7.735, 23.094], [5.51, 7.487, 19.655], [4.92, 2.503, 19.063], [6.829, 2.488, 23.097], [10.46, 2.213, 17.739], [1.582, 3.781, 23.469], [3.329, 1.012, 21.707], [0.058, 7.121, 18.368], [10.328, 8.987, 21.511], [3.329, 2.486, 23.095], [5.196, 0.816, 17.893], [8.653, 6.168, 18.327], [0.91, 4.325, 15.652], [6.469, 8.758, 15.99], [8.58, 1.342, 23.521], [3.329, 6.263, 21.709], [6.83, 6.262, 21.709], [8.578, 9.031, 23.469], [8.58, 5.15, 21.996], [8.616, 10.19, 19.779], [10.33, 6.265, 21.705], [1.578, 1.34, 23.519], [1.493, 0.842, 18.392], [4.867, 3.165, 16.203], [1.412, 4.911, 19.747], [10.326, 3.479, 19.443], [3.33, 7.736, 23.096], [5.079, 1.34, 23.52], [1.403, 10.021, 19.852], [10.093, 4.735, 17.854], [10.329, 1.014, 21.708], [1.642, 2.355, 19.695], [6.819, 4.884, 17.866], [5.08, 6.59, 23.521], [6.764, 3.468, 19.328], [6.828, 8.986, 21.512], [10.328, 3.737, 21.514], [8.516, 7.63, 19.683], [6.863, 8.875, 19.426], [10.244, 8.846, 19.424], [6.831, 7.735, 23.096], [3.358, 5.636, 18.428], [2.626, 4.153, 13.851], [5.075, 3.781, 23.469], [8.576, 3.782, 23.471], [2.011, 7.349, 16.736], [6.83, 1.013, 21.709], [5.432, -0.142, 19.64], [8.582, 6.59, 23.521], [5.079, -0.1, 21.996], [0.232, 9.103, 14.894], [10.309, 10.115, 17.852], [3.329, 3.736, 21.511], [3.298, 3.764, 19.386], [8.662, 0.924, 17.928], [1.578, -0.1, 21.994], [5.175, 4.816, 19.877], [5.079, 5.15, 21.996], [5.079, 9.03, 23.469], [8.578, -0.099, 21.996], [6.829, 3.735, 21.513], [10.245, 3.237, 13.658], [5.264, 6.262, 18.263], [1.577, 9.031, 23.467], [8.542, 2.34, 19.425], [8.533, 4.868, 19.869], [3.33, 8.985, 21.512], [10.33, 2.486, 23.097], [1.438, 5.688, 17.708], [1.578, 5.151, 21.996], [1.578, 6.59, 23.521], [6.928, 2.163, 17.417], [6.724, 3.473, 15.613], [4.64, 7.818, 16.99], [9.934, 6.298, 13.427], [3.473, 7.266, 15.614], [3.685, 5.44, 15.741], [4.103, 0.215, 14.495], [8.856, 0.913, 13.172], [7.886, 9.307, 14.862], [6.239, 5.014, 14.584], [10.03, 3.015, 15.991], [0.893, 4.956, 13.678], [7.072, 10.026, 17.634], [3.248, 0.639, 17.685], [6.798, 2.325, 14.228], [8.499, 3.967, 15.905], [9.375, -0.196, 14.696], [6.908, 1.06, 12.855], [3.046, 1.666, 14.961], [2.924, 9.006, 14.593], [3.084, 3.439, 15.596], [1.815, 6.806, 14.166], [2.437, 3.523, 17.443], [7.176, 7.396, 17.422], [9.281, 1.228, 15.873]]}, "run_times": ["melt and quench of 2 cells with the learned potential PET-MAD, 64 runs (168 atoms): 1,980 to 5,431 s each on 4 vCPUs (AMD EPYC, Intel Xeon).", "r²SCAN relaxation, 128 runs (168 atoms): 87 to 1,129 s each on 16 vCPUs (AMD EPYC, Intel Xeon).", "HSE06 single point, 4 runs (168 atoms): 411 to 964 s each on 16 vCPUs (AMD EPYC, Intel Xeon)."]}